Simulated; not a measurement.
{"material": "amorphous SiO₂/largely crystalline HfO₂ with an oxide layer of Mo", "family": "dipole layers between amorphous silica and largely crystalline hafnia", "design": {"dopant": "Mo", "codopant": null, "share": 50}, "added_cations_1e14_per_cm2": {"Mo": 7.26}, "method": "Learned potentials made this structure. NEP89 quenched the two films, and PET-MAD relaxed them, and then, with every mass set to 25 u, melted the middle of the stack at 5000 K, held it at 3200 K for 4.5 ps, cooled it to 1400 K in 9 ps and then to 100 K, and relaxed it. r²SCAN at 500 eV (PAW, Γ point, dipole correction) then relaxed it for up to 12 steps, towards 0.12 eV/Å. Atoms tagged 0 stayed where the potentials put them, and those tagged 2 moved as one body. The undoped stacks' and crystalline oxides' values were calculated beforehand in the DFT code, with the same PAW files. A threshold shift is the vacuum step of a blank, which is the same stack with a layer of HfO₂, less this stack's.", "check_against_measurements": "This method missed its check: for six elements, differences between mean shifts were 0.32 V off, where 0.25 was allowed and predicting no change gives 0.44. That supports a large change's direction, and not its size. The other quantities are unchecked. No measured shift was compared for Mo.", "limits": "There is no silicon channel, gate metal or fixed charge, and the layer was put at the interface by hand. The potentials have no explicit long-range electrostatics. PET-MAD's energies favour large dipoles more than r²SCAN's do, so it probably exaggerates differences between layers. The slab's free faces can set its gap. The melt's height is fixed by an assumed volume for each oxide, which the added thickness mostly repeats.", "note": "This is one small glass. Its step scatters from glass to glass by 0.6 to 1.2 V, depending on the layer, so only the mean of many is a prediction. A state's shares are as the DFT code divides it among the atoms, and another division would give other shares.", "zero_of_the_shifts": "The blank only adds HfO₂ to HfO₂, which should shift nothing, yet its vacuum step lies 0.26 ± 0.05 V from that of the stack with no layer, for an unknown cause. So the zero of these shifts is unsure by about that much, and those from the blank were mostly more negative than the measured ones. This layer's mean shift is negative from the blank and positive from the stack with no layer, so the calculation doesn't show which way it moves a threshold.", "threshold_shift_of_all_cells_V": {"mean": -0.252, "standard_error": 0.083, "cells": 124, "mean_from_the_stack_with_no_layer": 0.008}, "r2SCAN": {"vacuum_step_hafnia_less_silica_eV": -2.224, "slab_gap_eV": 1.8, "highest_filled_state_shares": {"Si": 0.04, "O": 0.95, "Hf": 0.0, "Mo": 0.01}, "lowest_empty_state_shares": {"Si": 0.01, "O": 0.38, "Hf": 0.02, "Mo": 0.59}, "threshold_shift_V": 0.371, "largest_force_left_eV_per_angstrom": 0.963, "dopants": {"Mo": {"effective_coordination_number": 3.9, "oxygen_bond_angstrom": 1.784, "share_of_its_oxygens_on_Si": 0.13, "share_of_its_oxygens_on_Hf": 0.5}}, "Si_O_Si_bridges": 46, "oxygens_on_one_Si": 5, "O_O_bonds": 0}, "structure_from_the_learned_potentials": {"cell_angstrom": [10.5, 10.5, 31.0], "elements": "Si Si Si O O O O O Si O O O O O O O O O Si O Si O O O Si O O O O O Si O Si O O Si Si O Si Si Si O O O Si O O O Si O O Si O Si Si O O O O O O O O Si O O O Si Si O Si Si Hf O O Hf Hf O Hf O O O O O O Hf O Hf O Hf Hf O O Hf Hf O O O O Hf O O Hf O O O O Hf Hf Hf O Hf O O O O O Hf O O O O O Hf O Hf Hf O Hf O O O Hf O Hf O O O O O Hf O O O O O O Mo O O Mo O O O O O Mo O O O Mo O O O O Mo O Mo O O O Mo O O Mo O", "tags": "10100011001001011011010010101011010110001111011001101101000110010101100012212221222112122222121212221112112111221111212111212122111122222121112111111111111111111111111111111111", "positions_angstrom": [[4.412, 8.056, 11.363], [5.356, 6.507, 5.946], [5.491, 1.673, 9.315], [4.18, 5.397, 5.785], [1.628, 4.806, 5.714], [1.114, 8.47, 7.88], [4.208, 5.22, 10.158], [4.498, 4.076, 12.497], [8.049, 5.33, 6.158], [6.78, 2.412, 8.611], [1.55, 1.14, 10.445], [6.089, 2.103, 6.094], [2.906, 4.525, 8.009], [2.925, 1.958, 12.472], [0.042, 10.028, 6.082], [8.554, 3.746, 12.522], [5.419, 0.206, 17.304], [6.75, 5.894, 5.353], [2.944, 5.591, 9.218], [4.631, 9.497, 12.025], [1.043, 8.726, 6.288], [5.281, 8.012, 9.97], [2.514, 9.02, 5.729], [9.442, 9.755, 8.414], [0.5, 1.952, 9.507], [4.476, 9.098, 7.632], [2.827, 7.972, 11.162], [7.927, 3.803, 6.666], [4.456, 5.204, 17.325], [8.487, 1.21, 6.863], [7.646, 5.037, 12.516], [1.05, 3.434, 9.27], [0.017, 8.71, 9.038], [6.64, 5.106, 13.776], [3.513, 2.834, 6.072], [1.627, 1.076, 12.077], [9.69, 2.663, 11.959], [0.571, 7.324, 5.628], [4.574, 1.642, 6.446], [4.758, 7.742, 8.466], [4.344, 2.521, 11.995], [9.628, 2.111, 10.367], [4.618, 2.549, 10.379], [5.451, 1.483, 12.589], [0.358, 5.767, 6.066], [0.311, 1.687, 12.792], [0.629, 9.177, 10.417], [5.62, 6.753, 7.529], [9.351, 6.058, 8.592], [1.587, 5.713, 10.102], [9.429, 4.983, 9.795], [4.083, 9.208, 6.051], [6.644, 5.092, 11.222], [0.458, 4.551, 10.27], [9.804, 0.37, 7.285], [9.594, 7.44, 9.353], [4.896, 7.964, 5.327], [0.142, 5.61, 7.687], [4.504, 1.344, 8.05], [6.019, 0.417, 10.244], [4.834, 6.733, 12.232], [0.369, 1.413, 7.99], [4.37, 0.25, 5.628], [5.057, 5.273, 11.51], [9.456, 5.36, 5.331], [0.653, 7.428, 12.378], [3.315, 7.041, 8.632], [1.472, 8.664, 11.683], [5.808, 0.088, 11.837], [8.207, 6.273, 7.478], [3.06, 4.377, 6.386], [7.349, 2.369, 7.075], [6.548, 7.507, 20.19], [9.934, 5.145, 25.617], [6.438, 7.952, 25.672], [8.166, 10.213, 21.554], [1.188, 9.103, 25.241], [9.936, 10.395, 25.618], [8.185, 3.853, 25.246], [8.497, 1.422, 12.401], [1.186, 7.633, 23.851], [1.185, 5.109, 23.659], [2.935, 5.146, 25.612], [6.713, 3.808, 21.302], [0.339, 3.93, 11.733], [2.936, 1.27, 24.142], [9.915, 8.507, 18.203], [8.188, 9.102, 25.246], [6.433, 2.703, 25.673], [6.435, 1.266, 24.148], [1.186, 3.853, 25.241], [8.184, 2.382, 23.859], [8.75, 7.536, 15.224], [2.937, 6.519, 24.143], [8.246, 5.043, 21.592], [4.695, 10.359, 23.66], [6.384, 0.997, 22.012], [2.937, 7.956, 25.668], [4.692, 5.11, 23.661], [4.687, 3.853, 25.243], [9.864, 1.04, 22.024], [10.386, 5.583, 14.335], [1.342, 9.91, 21.623], [8.187, 7.632, 23.857], [1.161, 8.744, 19.873], [8.546, 6.439, 12.617], [8.185, 5.106, 23.662], [5.253, 5.404, 15.106], [9.852, 7.715, 20.206], [6.259, 2.17, 20.275], [4.689, 7.634, 23.854], [9.934, 1.267, 24.145], [4.318, 3.24, 20.633], [9.788, 3.729, 21.602], [8.256, 0.481, 15.072], [9.355, 3.649, 18.977], [8.185, 10.357, 23.663], [4.798, 5.034, 21.429], [6.436, 5.143, 25.62], [9.967, 9.005, 21.785], [6.384, 8.93, 21.737], [6.507, 6.287, 22.034], [1.185, 10.358, 23.659], [10.033, 2.14, 20.3], [9.939, 7.955, 25.669], [4.67, 9.975, 21.591], [4.69, 9.103, 25.243], [1.184, 2.382, 23.852], [1.073, 4.959, 21.482], [3.448, 6.448, 15.1], [1.068, 0.768, 20.09], [10.022, 6.32, 21.983], [6.438, 6.517, 24.146], [4.687, 2.384, 23.853], [9.936, 6.518, 24.144], [6.437, 10.393, 25.622], [2.938, 10.396, 25.611], [6.126, 2.968, 18.354], [2.934, 2.705, 25.667], [6.076, 7.288, 15.46], [2.9, 1.874, 19.986], [3.317, 2.663, 18.048], [9.937, 2.705, 25.67], [8.128, 1.296, 20.121], [2.784, 0.096, 18.531], [10.246, 0.746, 18.028], [0.901, 3.947, 17.208], [7.504, 6.83, 16.444], [8.257, 6.294, 20.033], [1.796, 10.011, 12.526], [10.354, 4.881, 18.131], [2.901, 5.719, 21.864], [4.756, 0.785, 19.947], [4.988, 8.812, 19.571], [7.085, 7.589, 17.96], [9.665, 9.215, 13.36], [8.474, 0.01, 13.466], [9.252, 5.842, 17.154], [1.089, 7.816, 14.824], [3.798, 8.47, 16.942], [2.288, 7.494, 16.034], [6.895, 5.146, 16.438], [0.522, 5.858, 19.652], [5.146, 6.112, 19.89], [1.534, 6.507, 17.189], [4.721, 3.492, 17.355], [1.464, 9.347, 16.726], [9.9, 7.053, 13.715], [4.908, 3.341, 15.584], [2.933, 1.002, 21.919], [1.456, 3.288, 20.379], [4.325, 9.722, 18.128], [6.968, 9.787, 12.653], [3.039, 8.907, 21.798], [0.657, 9.788, 18.238], [8.183, 8.876, 20.047]]}, "structure_after_r2SCAN": {"cell_angstrom": [10.5, 10.5, 31.0], "elements": "Si Si Si O O O O O Si O O O O O O O O O Si O Si O O O Si O O O O O Si O Si O O Si Si O Si Si Si O O O Si O O O Si O O Si O Si Si O O O O O O O O Si O O O Si Si O Si Si Hf O O Hf Hf O Hf O O O O O O Hf O Hf O Hf Hf O O Hf Hf O O O O Hf O O Hf O O O O Hf Hf Hf O Hf O O O O O Hf O O O O O Hf O Hf Hf O Hf O O O Hf O Hf O O O O O Hf O O O O O O Mo O O Mo O O O O O Mo O O O Mo O O O O Mo O Mo O O O Mo O O Mo O", "tags": "10100011001001011011010010101011010110001111011001101101000110010101100012212221222112122222121212221112112111221111212111212122111122222121112111111111111111111111111111111111", "positions_angstrom": [[4.555, 8.059, 11.364], [5.356, 6.507, 5.946], [5.516, 1.641, 9.263], [4.18, 5.397, 5.785], [1.628, 4.806, 5.714], [1.114, 8.47, 7.88], [4.275, 5.217, 10.188], [4.737, 3.996, 12.481], [8.049, 5.33, 6.158], [6.78, 2.412, 8.611], [1.74, 1.148, 10.404], [6.089, 2.103, 6.094], [2.906, 4.525, 8.009], [3.306, 1.757, 12.46], [0.042, 10.028, 6.082], [8.58, 3.623, 12.489], [6.277, -0.061, 17.603], [6.75, 5.894, 5.353], [2.998, 5.578, 9.233], [4.972, 9.429, 12.1], [1.043, 8.726, 6.288], [5.365, 7.98, 9.945], [2.514, 9.02, 5.729], [9.442, 9.755, 8.414], [0.547, 1.89, 9.557], [4.476, 9.098, 7.632], [2.979, 8.137, 11.09], [7.927, 3.803, 6.666], [5.243, 5.018, 17.719], [8.487, 1.21, 6.863], [7.796, 4.992, 12.596], [0.987, 3.407, 9.317], [0.017, 8.71, 9.038], [6.836, 5.077, 13.898], [3.513, 2.834, 6.072], [1.893, 1.11, 12.041], [9.911, 2.657, 12.127], [0.571, 7.324, 5.628], [4.574, 1.642, 6.446], [4.758, 7.742, 8.466], [4.648, 2.458, 11.966], [9.764, 1.928, 10.604], [4.752, 2.548, 10.352], [5.848, 1.442, 12.43], [0.358, 5.767, 6.066], [0.765, 1.933, 12.8], [0.641, 9.15, 10.437], [5.62, 6.753, 7.529], [9.351, 6.058, 8.592], [1.628, 5.697, 10.104], [9.42, 4.982, 9.792], [4.083, 9.208, 6.051], [6.783, 5.214, 11.329], [0.452, 4.58, 10.276], [9.804, 0.37, 7.285], [9.601, 7.437, 9.358], [4.896, 7.964, 5.327], [0.142, 5.61, 7.687], [4.504, 1.344, 8.05], [6.015, 0.311, 10.061], [4.862, 6.721, 12.238], [0.369, 1.413, 7.99], [4.37, 0.25, 5.628], [5.162, 5.272, 11.535], [9.456, 5.36, 5.331], [0.924, 7.46, 12.469], [3.315, 7.041, 8.632], [1.597, 8.718, 11.654], [6.073, 0.026, 11.654], [8.207, 6.273, 7.478], [3.06, 4.377, 6.386], [7.349, 2.369, 7.075], [7.427, 7.261, 20.508], [10.84, 4.889, 25.936], [7.343, 7.696, 25.991], [9.057, 9.984, 21.872], [2.094, 8.847, 25.56], [10.842, 10.139, 25.937], [9.091, 3.596, 25.565], [9.024, 1.418, 13.148], [2.092, 7.377, 24.17], [2.09, 4.852, 23.978], [3.841, 4.889, 25.931], [7.622, 3.573, 21.588], [0.326, 4.068, 11.773], [3.842, 1.013, 24.461], [10.774, 8.42, 18.547], [9.094, 8.846, 25.564], [7.339, 2.446, 25.992], [7.341, 1.01, 24.466], [2.091, 3.597, 25.559], [9.089, 2.125, 24.178], [9.451, 7.28, 15.516], [3.843, 6.263, 24.461], [9.145, 4.815, 21.911], [5.6, 10.102, 23.979], [7.277, 0.762, 22.324], [3.843, 7.699, 25.987], [5.597, 4.853, 23.98], [5.592, 3.596, 25.562], [10.771, 0.804, 22.33], [10.975, 5.441, 14.301], [2.245, 9.66, 21.948], [9.092, 7.376, 24.175], [2.056, 8.531, 20.166], [8.848, 6.294, 12.851], [9.091, 4.85, 23.981], [5.851, 5.331, 15.531], [10.741, 7.505, 20.507], [7.154, 1.936, 20.57], [5.594, 7.377, 24.173], [10.84, 1.01, 24.464], [5.223, 2.984, 20.975], [10.676, 3.502, 21.867], [7.7, -0.201, 15.009], [10.321, 3.419, 19.231], [9.091, 10.1, 23.982], [5.703, 4.778, 21.758], [7.341, 4.887, 25.938], [10.865, 8.762, 22.1], [7.275, 8.687, 22.066], [7.405, 6.043, 22.358], [2.09, 10.102, 23.977], [10.932, 1.901, 20.576], [10.845, 7.698, 25.987], [5.571, 9.731, 21.904], [5.596, 8.847, 25.562], [2.09, 2.126, 24.17], [1.97, 4.73, 21.768], [4.094, 6.357, 15.452], [1.98, 0.52, 20.424], [10.925, 6.085, 22.3], [7.343, 6.26, 24.465], [5.592, 2.127, 24.172], [10.841, 6.262, 24.463], [7.342, 10.137, 25.94], [3.843, 10.139, 25.93], [6.976, 2.758, 18.666], [3.84, 2.449, 25.985], [6.782, 7.126, 15.889], [3.81, 1.637, 20.312], [4.162, 2.451, 18.391], [10.842, 2.448, 25.989], [9.021, 1.069, 20.441], [3.646, -0.117, 18.839], [11.119, 0.657, 18.455], [1.808, 3.872, 17.409], [8.263, 6.584, 16.765], [9.159, 6.067, 20.36], [1.874, 10.047, 12.518], [11.232, 4.718, 18.39], [3.801, 5.46, 22.186], [5.658, 0.536, 20.253], [5.859, 8.554, 19.886], [7.927, 7.294, 18.332], [9.796, 9.021, 13.63], [8.543, -0.238, 13.546], [10.022, 5.608, 17.472], [1.703, 7.658, 15.014], [4.53, 8.295, 17.273], [2.871, 7.451, 16.267], [7.677, 4.907, 16.622], [1.414, 5.644, 19.947], [6.047, 5.841, 20.216], [2.139, 6.474, 17.451], [5.55, 3.303, 17.701], [2.223, 9.271, 16.987], [10.298, 6.888, 13.824], [5.642, 3.197, 15.93], [3.839, 0.747, 22.241], [2.368, 3.045, 20.706], [5.181, 9.473, 18.44], [7.451, 9.842, 12.129], [3.939, 8.657, 22.115], [1.537, 9.676, 18.595], [9.063, 8.65, 20.378]]}, "run_times": ["melt and quench of 2 cells with the learned potential PET-MAD, 64 runs (176 atoms): 2,245 to 7,920 s each on 4 vCPUs (AMD EPYC, Intel Xeon).", "r²SCAN relaxation, 128 runs (176 atoms): 134 to 1,519 s each on 16 vCPUs (AMD EPYC, Intel Xeon).", "HSE06 single point, 4 runs (176 atoms): 613 to 1,022 s each on 16 vCPUs (AMD EPYC, Intel Xeon)."]}